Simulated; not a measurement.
{"formula": "Mg2PdIn2", "space_group": "I4_1/amd", "property": "orbital make-up of the electronic states", "method": {"name": "r²SCAN, with Löwdin's projections of the states", "program": "our DFT code", "known_error": "In our tests on 61 crystals, our DFT code and VASP agreed within 0.05 eV on a centre and 1 point on a share nine times in ten, but another choice of orbitals often changes a share by 10 to 60% of itself, and typically moves a centre by 0.1 eV, or by 0.3 for an early metal's d and 0.7 for a metal's p."}, "notes": ["Our DFT code projects the states on free atoms' orbitals, made orthogonal by Löwdin's method, and our own script averages over energy, so counts and shares are approximate.", "A shell's centre is the mean energy of the middle 80% of its filled states, over all its element's atoms, and its marks are the means around their 10% and 90% points. Its count includes its share of the bonds, so a formally empty shell has one too.", "Energies are from the Fermi level, and states are counted down to −12 eV, or −17 for In 5s and In 5p. A shell may have gaps between its marks, so its centre is a mean and needn't be a level. Weight in a distant band can pull a mark far out, and the centre too.", "Densities of states are of both spins, and are converged to about 5%, except beside narrow peaks and in dips. Those at the Fermi level are averaged over about 0.1 eV, so beside a steep edge they take in its tail.", "The rest of the states lies in shells that aren't named, such as most elements' outer s, or in no orbital, as between the atoms. Most metals' empty p shells aren't projected on, so their neighbours' counts and shares take in part of that weight.", "These states are calculated without spin–orbit coupling, which would split In 5p."], "values": {"filled_shells": {"Pd 4d": {"electrons_per_atom": 9.5, "centre_eV": -3.46, "lower_mark_eV": -4.4, "upper_mark_eV": -2.3}, "In 5s": {"electrons_per_atom": 1.4, "centre_eV": -5.53, "lower_mark_eV": -8.1, "upper_mark_eV": -1.4}, "In 5p": {"electrons_per_atom": 2.6, "centre_eV": -2.8, "lower_mark_eV": -6.2, "upper_mark_eV": -0.5}}, "states_at_the_fermi_level_per_eV_per_atom": 0.38, "mean_states_per_eV_per_atom_in_ranges_from_the_fermi_level": {"−1.5 to 0 eV": 0.38, "−0.3 to 0 eV": 0.36, "0 to 0.3 eV": 0.38, "0 to 1.5 eV": 0.35}, "shares_at_the_fermi_level_percent": {"In 5p": 59, "In 5s": 11, "Pd 4d": 8, "the rest": 21}, "states_at_the_fermi_level_per_eV_per_atom_of_its_element": {"Pd 4d": 0.16, "In 5s": 0.11, "In 5p": 0.56}}, "structure": {"origin_choice": 2, "cell": {"a": 4.486, "c": 21.594}, "sites": [["Mg", "8e", 0, 0.25, 0.1956], ["Pd", "4a", 0, 0.75, 0.125], ["In", "8e", 0, 0.25, 0.0517]], "relaxed_in": "r²SCAN", "starting_structure": "a calculated one from the Alexandria database"}, "ground_state": {"method": "r²SCAN", "program": "our DFT code", "energy_above_hull_meV_per_atom": 59, "magnetic_order": "none"}, "notes_on_the_results": {"notes": ["Within 1.5 eV of the Fermi level the density of states, per eV and atom and averaged over about 0.1 eV, is highest (0.43) at −0.95 eV. Within 1.5 eV of the Fermi level it is lowest (0.32) at +0.70 eV."]}, "run_times": {"this_property": ["Our DFT code, r²SCAN single point with density of states (10 atoms, 8×8×8 k-mesh, 15×15×15 k-mesh for the density of states): 30 s on 16 vCPUs (Intel Xeon)."]}}